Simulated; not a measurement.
{"formula": "HoAl", "space_group": "Pbcm", "property": "orbital make-up of the electronic states", "method": {"name": "r²SCAN, with Löwdin's projections of the states", "program": "our DFT code", "known_error": "In our tests on 61 crystals, our DFT code and VASP agreed within 0.05 eV on a centre and 1 point on a share nine times in ten, but another choice of orbitals often changes a share by 10 to 60% of itself, and typically moves a centre by 0.1 eV, or by 0.3 for an early metal's d and 0.7 for a metal's p."}, "notes": ["Our DFT code projects the states on free atoms' orbitals, made orthogonal by Löwdin's method, and our own script averages over energy, so counts and shares are approximate.", "A shell's centre is the mean energy of the middle 80% of its filled states, over all its element's atoms, and its marks are the means around their 10% and 90% points. Its count includes its share of the bonds, so a formally empty shell has one too.", "Energies are from the Fermi level, and states are counted down to −17 eV. A shell may have gaps between its marks, so its centre is a mean and needn't be a level. Weight in a distant band can pull a mark far out, and the centre too.", "Densities of states are of both spins, and are converged to about 5%, except beside narrow peaks and in dips. Those at the Fermi level are averaged over about 0.1 eV, so beside a steep edge they take in its tail.", "The rest of the states lies in shells that aren't named, such as most elements' outer s, or in no orbital, as between the atoms. Most metals' empty p shells aren't projected on, so their neighbours' counts and shares take in part of that weight.", "The d shell of Ho is wide enough to take in part of the neighbours' states, so its weight in the filled states and at the Fermi level can be too high.", "The remaining notes are on the crystal's structure and ground state.", "Ho is calculated as trivalent, with its 4f electrons held in the core, so their moment and levels are left out. Its PAW file is pslibrary's, regenerated with an added f projector that was set by agreement with VASP."], "caution": "The crystal's structure or ground state is in some doubt; see the notes after the results.", "structure": {"cell": {"a": 5.792, "b": 11.332, "c": 5.574}, "sites": [["Ho", "4d", 0.0983, 0.1671, 0.25], ["Ho", "4d", 0.3373, 0.4846, 0.25], ["Al", "4c", 0.5668, 0.25, 0], ["Al", "4d", 0.1621, 0.9013, 0.25]], "relaxed_in": "r²SCAN", "starting_structure": "a calculated one from the Materials Project"}, "values": {"filled_shells": {"Ho 5d": {"electrons_per_atom": 2.1, "centre_eV": -1.7, "lower_mark_eV": -4.7, "upper_mark_eV": -0.3}, "Al 3p": {"electrons_per_atom": 2.3, "centre_eV": -2.38, "lower_mark_eV": -5.7, "upper_mark_eV": -0.6}}, "states_at_the_fermi_level_per_eV_per_atom": 0.57, "mean_states_per_eV_per_atom_in_ranges_from_the_fermi_level": {"−1.5 to 0 eV": 0.7, "−0.3 to 0 eV": 0.65, "0 to 0.3 eV": 0.59, "0 to 1.5 eV": 0.7}, "shares_at_the_fermi_level_percent": {"Ho 5d": 70, "Al 3p": 20, "the rest": 10}, "states_at_the_fermi_level_per_eV_per_atom_of_its_element": {"Ho 5d": 0.8, "Al 3p": 0.23}}, "ground_state": {"method": "r²SCAN", "program": "our DFT code", "energy_above_hull_meV_per_atom": 0, "magnetic_order_without_4f_moments": "none"}, "notes_on_the_results": {"notes": ["Within 1.5 eV of the Fermi level the density of states, per eV and atom and averaged over about 0.1 eV, is highest (1.00) at +0.70 eV. Within 1.5 eV of the Fermi level it is lowest (0.51) at +0.30 eV.", "The remaining notes are on the crystal's structure and ground state.", "Learned potentials relaxed some other structures of this formula and put them higher, and DFT didn't calculate them, so one may still be lower."]}, "run_times": {"this_property": ["Our DFT code, r²SCAN single point with density of states (16 atoms, 168 k-points, 864-point k-mesh for the density of states): 49 s on 16 vCPUs (AMD EPYC)."]}}